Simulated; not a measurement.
{"formula": "Cs3AsS4", "space_group": "I-43m", "property": "refractive index and optical absorption", "method": {"name": "r²SCAN+rVV10 by independent particles, moved to HSE06's gap, without excitons, local fields, phonons or spin–orbit coupling", "program": "dft", "known_error": "In our tests on 54 crystals with direct gaps over 1.2 eV, it missed the refractive index measured below the gap by 3% on average, while Abbe numbers were about a quarter too high, and absorption near the edge was often only half the measured."}, "notes": ["The onsets share the error of HSE06's gap. In our tests on 150 semiconductors to which it gave 1 to 4 eV, HSE06 missed the measured gap by 0.3 eV on average, and was up to about 1 eV too narrow in ionic ones.", "The remaining notes are on the crystal's structure and ground state.", "The gap in r²SCAN+rVV10 is typically 20 to 30% too narrow, by our tests."], "caution": "The crystal's structure or ground state is in some doubt; see the notes after the results.", "structure": {"cell": {"a": 8.269}, "sites": [["Cs", "6b", 0, 0.5, 0.5], ["As", "2a", 0, 0, 0], ["S", "8c", 0.1528, 0.1528, 0.1528]], "relaxed_in": "r²SCAN+rVV10", "starting_structure": "a calculated one, made by putting other elements into a structure from the Materials Project or the Crystallography Open Database and relaxing it with the learned potential PET-OMat"}, "values": {"refractive_index_at_long_wavelengths": 1.93, "electronic_permittivity": 3.72, "refractive_index_at_589_nm": 1.99, "abbe_number": 19, "onset_of_direct_absorption_at_1_per_μm_eV": 3.76, "onset_above_band_gap_eV": 0.32, "onset_of_direct_absorption_at_10_per_μm_eV": 3.87, "direct_absorption_at_589_nm_per_μm": 0, "efficiency_of_an_ideal_solar_cell_0.5_μm_thick_by_direct_absorption_percent": 0.4}, "ground_state": {"method": "r²SCAN+rVV10", "program": "dft", "energy_above_hull_meV_per_atom": 78, "magnetic_order": "none"}, "notes_on_the_results": {"notes": ["Every transition is moved up by 0.85 eV, which makes the least direct gap 3.48 eV, as in HSE06. The band gap in HSE06 is 3.43 eV, and without phonons nothing is absorbed between the two.", "The transition across r²SCAN+rVV10's least direct gap, at H, is forbidden or nearly so: its Kane energy 2|p|²/m is under 0.01 eV. The first transition at that point whose mean Kane energy is 1 eV or more lies 1.93 eV higher.", "Up to 10 eV, the mean ε₂, smoothed by 0.1 eV, has 5 peaks, of which the lowest in energy and the most prominent are 2.3 at 4.3 eV, 6.1 at 5.9 eV, 9.4 at 7.3 eV and 6.5 at 9.2 eV.", "The remaining notes are on the crystal's structure and ground state.", "The crystal lies 78 meV per atom above another structure of this formula, one from Alexandria in space group Pnma."]}, "run_times": {"this_property": ["HSE06 single point (8 atoms, 32 k-points): 9 s on 16 vCPUs (AMD EPYC).", "r²SCAN+rVV10 single point with independent-particle optics (8 atoms, 4×4×4 k-mesh, 82 bands, k·p interpolation between the k-points): 15 s on 4 vCPUs (AMD EPYC).", "r²SCAN+rVV10 single point with independent-particle optics (8 atoms, 4×4×4 k-mesh, 1 k-point for the optics, 20 empty bands): 13 s on 4 vCPUs (Intel Xeon).", "Together these used 4.3 vCPU-minutes."]}}